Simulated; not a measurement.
{"formula": "FeV2O6", "space_group": "P-1", "property": "altermagnetism and spin splitting", "method": {"name": "r²SCAN+U (U = 2.5 eV on Fe and 1 eV on V)", "program": "dft", "known_error": "Its classing of a given order agreed with a second analysis for all 137 antiferromagnets in our tests, so it is as sure as the calculated order and structure."}, "notes": ["In the calculated order, spins are opposed in all of the Fe2–Fe2 pairs at 2.94 Å and in none of the Fe1–Fe2 pairs at 2.97 Å. An element's sites are numbered as they come in the structure. The real crystal's pattern can be another.", "The remaining notes are on the crystal's structure and ground state.", "In our tests on oxides, the gap in r²SCAN with a U missed measured ones by 0.5 eV on average, and was about as often too wide as too narrow.", "r²SCAN+U can choose the wrong magnetic order, or give one to a crystal that really has none."], "structure": {"cell": {"a": 4.849, "b": 7.239, "c": 8.864, "alpha": 102, "beta": 89.95, "gamma": 93.77}, "sites": [["Fe", "1a", 0, 0, 0], ["Fe", "2i", 0.012, 0.0168, 0.6679], ["V", "2i", 0.1214, 0.5803, 0.7632], ["V", "2i", 0.4579, 0.7107, 0.106], ["V", "2i", 0.4589, 0.7109, 0.4697], ["O", "2i", 0.1083, 0.8173, 0.7989], ["O", "2i", 0.1741, 0.8421, 0.4801], ["O", "2i", 0.1773, 0.8438, 0.1406], ["O", "2i", 0.1975, 0.5234, 0.2525], ["O", "2i", 0.3001, 0.5276, 0.9229], ["O", "2i", 0.3, 0.524, 0.5855], ["O", "2i", 0.3446, 0.1676, 0.9907], ["O", "2i", 0.3454, 0.1691, 0.3934], ["O", "2i", 0.3691, 0.2203, 0.7018]], "relaxed_in": "r²SCAN+U (U = 2.5 eV on Fe and 1 eV on V)", "starting_structure": "a guess, made by putting other elements into another crystal's structure, and relaxing or resizing it with learned potentials"}, "values": {"is_altermagnet": false, "largest_spin_moment_within_a_sphere_μB": 3.44}, "ground_state": {"method": "r²SCAN+U", "program": "dft", "energy_above_hull_meV_per_atom": 26, "magnetic_order": "antiferromagnetic"}, "notes_on_the_results": {"notes": ["It isn't an altermagnet, since a translation takes one spin's atoms to the other's, which makes the two spins' bands the same at every k-point. None of the orders that were searched is one.", "The remaining notes are on the crystal's structure and ground state.", "Another structure of this formula, one from the Materials Project in space group C2/c, lies 11 meV per atom below the crystal."]}}